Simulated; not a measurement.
{"fragment": "hfac", "formula": "C5HO2F6", "abbreviations": {"hfac": "hexafluoroacetylacetonate, C5HO2F6"}, "face": "θ-CuAl₂(001)", "about": "Part of a network of reactions for the thermal atomic layer deposition of CuAl2 on itself. The slab was cut from the crystal at rev-vdW-DF2's lattice (a = 6.044, c = 4.870 Å), and is 7.1 Å thick, with its lowest 55% of atoms held and Al outermost. In rev-vdW-DF2 it had the lowest surface energy of 29 endings of 9 low-index faces that aren't polar, each in its smallest cell, at chemical potentials midway between those of the film's equilibria with its two neighbouring solids. In rev-vdW-DF2's tests of this slab with Cl, CO and an adatom, a finer k-mesh than the energies' moved an energy of adsorption by up to 0.07 eV (5.8%), a wider cell (where the site was the same) by 0.02 eV (1.8%), and more held layers by 0.10 eV (8.0%), where the percentages are of those energies' mean size. The film is taken to be this form of the crystal, though it may grow in another, or be amorphous.", "method": "Plane-wave PAW DFT. rev-vdW-DF2 made the structures and vibrations, from starts that learned potentials proposed, and r²SCAN+rVV10, optB88-vdW and RPBE are single points on those structures. optB88-vdW is close kin to rev-vdW-DF2, so their agreement shows little, and RPBE has no dispersion, so it binds large fragments too weakly. A star marks what is adsorbed. Each fragment is alone in its cell on a clean face, where a film that grows is crowded and rough. Energies are electronic, with no zero-point energy unless they say so. The slab is Al80Cu30, with its lowest 60 atoms held, in a cell of 1.83 nm² by 25 Å, with a dipole correction. Its k-mesh is 2×2 shifted for structures and 3×3 for energies, which are extrapolated from a Gaussian smearing of 0.2 eV. Each energy had a search for lower electronic states. rev-vdW-DF2's also tested for a magnet, and the other methods have spin only where it found one. Free molecules and solids were relaxed in rev-vdW-DF2 too, in cells and meshes of their own, and each method has one cutoff for them and the slab. Atoms count as bonded within 1.22 times the sum of their covalent radii plus 0.1 Å, and hollows of different stacking aren't told apart. Wavenumbers are with the slab held still, so by the reduced mass the stretch of a bond to one of its atoms is too low, by up to about half where that atom is much the lighter.", "search": "The learned potential PET-MAD relaxed 112 starts, which were made by docking it at random sites. It then tried 96 changes to the lowest. Another learned potential relaxed 144 more starts. DFT relaxed 4 of the proposed structures.", "known_errors": ["Against 9 binding energies of H, O and small molecules on Ru, Rh and Ir, derived from measurements, the mean absolute error was 0.33 eV (29% of the mean size) in rev-vdW-DF2, 0.49 (43%) in r²SCAN+rVV10, 0.33 (29%) in optB88-vdW and 0.29 (25%) in RPBE. In rev-vdW-DF2, all of them were too strong. RPBE's error is mostly that of NH₃ and two alkanes, which it binds too weakly or not at all. In rev-vdW-DF2, 7 differences between them of over 0.2 eV (0.61 on average) were 25% off, and 100% had the right sign. So rev-vdW-DF2 missed our pass mark (0.2 eV and 25%, with differences under 50% off and 85% right in sign). Trends between faces are barely tested. No measured case had a halogen, a precursor or a large ligand, or was on Mo or a compound.", "A random 75 early fragments were searched again, about three times as hard and from another seed. In rev-vdW-DF2 that found a state over 0.1 eV lower (3% of a mean formation energy) in 6 of them, by at most 0.8 eV. The larger ones among them had had about 50 to 65 starts on PET-MAD, where later ones have 112."], "first_starts_that_became_something_else_on_PET-MAD": {"CF2C(O)CHC(CF3)O* + F*": 32, "CF3C(O)CHC(CF)O* + 2 F*": 2, "CF2C(O)CHC(CF2)O* + 2 F*": 1, "cyclo[C(CF3)CHC(O)CFO]* + 2 F*": 1, "others": 1}, "formation_energy_eV": {"reaction": "2 H2O(g) + 5 CH4(g) + 6 HF(g) → hfac* + 14.5 H2(g)", "rev-vdW-DF2": 6.24, "r²SCAN+rVV10": 6.94, "optB88-vdW": 5.64, "RPBE": 9.39, "range": "3.75 eV, 53% of their mean size (1.30 eV without RPBE)", "signs": "agree"}, "in_rev-vdW-DF2": {"bonded": "O to 2 Al (×2); C to 1 Al (×2); C to 2 Al", "bonds_to_the_slab_Å": {"O1–Al(s)": [1.87, 1.95], "C2–Al(s)": [2.15], "C3–Al(s)": [2.06], "C5–Al(s)": [2.05, 2.42], "O6–Al(s)": [1.82, 1.92]}, "own_bonds_Å": {"O1–C2": 1.47, "C2–C3": 1.53, "C3–C5": 1.53, "C5–O6": 1.51, "C5–C7": 1.51, "C7–F8": 1.36, "C7–F9": 1.38, "C7–F10": 1.35, "C2–C11": 1.51, "C11–F12": 1.37, "C11–F13": 1.36, "C11–F14": 1.36}, "bader_charge_e": -3.96, "bader_charges_e": {"O1": -1.39, "C2": -0.07, "C3": -0.53, "C5": -0.17, "O6": -1.42, "C7": 1.69, "F8": -0.62, "F9": -0.64, "F10": -0.63, "C11": 1.69, "F12": -0.65, "F13": -0.62, "F14": -0.64}, "work_function_eV": {"clean": 4.06, "with_it": 4.76}, "largest_move_of_a_slab_atom_Å": 0.89, "poses_and_their_eV_above_it_on_the_structures_mesh": [["O to 2 Al (×2); C to 1 Al (×2); C to 2 Al", 0.0], ["O to 1 Al; C to 1 Al; O to 2 Al", 0.05], ["O to 2 Al; C to 1 Al; O to 1 Al", 0.2]], "structure_Å": "O1 0.00 0.00 1.66; C2 1.09 0.90 2.03; C3 0.57 2.34 2.12; H4 1.01 2.88 2.98; C5 -0.93 2.57 1.95; O6 -0.99 3.86 1.16; C7 -1.73 2.84 3.20; F8 -1.19 3.79 4.01; F9 -3.00 3.27 2.91; F10 -1.85 1.71 3.94; C11 1.67 0.39 3.33; F12 2.11 -0.90 3.22; F13 0.80 0.41 4.37; F14 2.75 1.15 3.70; Al(s) 0.46 -1.06 0.18; Al(s) -1.41 0.99 0.74; Al(s) 2.49 1.05 0.41; Al(s) 0.70 3.41 0.36; Al(s) -2.30 4.32 -0.02"}, "notes_on_the_results": {"doubts": ["It moves an atom of the slab by 0.89 Å, so it doesn't simply lie on the face as that was cut."]}, "run_times": ["a search for a fragment's poses with the learned potential PET-MAD (124 atoms): 1,417 s on 16 vCPUs (AMD EPYC).", "relaxations with a learned potential, and not DFT (124 atoms): 35 s on one shared H100.", "rev-vdW-DF2 relaxation of a slab, 5 runs (110 to 124 atoms): 31 to 353 s each on 16 vCPUs (AMD EPYC).", "rev-vdW-DF2 single point on a slab, with a search for lower electronic states, 4 runs (110 to 124 atoms): 31 to 384 s each on 16 vCPUs (AMD EPYC).", "r²SCAN+rVV10 single point on a slab, with a search for lower electronic states, 2 runs (110 to 124 atoms): 165 to 260 s each on 16 vCPUs (AMD EPYC).", "optB88-vdW single point on a slab, with a search for lower electronic states, 2 runs (110 to 124 atoms): 66 to 93 s each on 16 vCPUs (AMD EPYC).", "RPBE single point on a slab, with a search for lower electronic states, 2 runs (110 to 124 atoms): 41 to 101 s each on 16 vCPUs (AMD EPYC).", "rev-vdW-DF2 force constants of an adsorbate by finite differences in the DFT code, 3 runs (124 atoms): 654 to 898 s each on 16 vCPUs (AMD EPYC)."]}